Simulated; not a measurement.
{"formula": "Ti4VAl3", "space_group": "Pmma", "property": "altermagnetism and spin splitting", "method": {"name": "r²SCAN", "program": "dft", "known_error": "Its classing of a given order agreed with a second analysis for all 137 antiferromagnets in our tests, so it is as sure as the calculated order and structure."}, "notes": ["These values belong to the calculated collinear order, which may well not be the real one, and another order would have others.", "The remaining notes are on the crystal's structure and ground state.", "r²SCAN can give a metal moments that are too large, or that the real one lacks, and can choose the wrong order."], "values": {"is_altermagnet": false, "largest_spin_moment_within_a_sphere_μB": 2.02, "best_other_order_less_best_altermagnet_meV_per_magnetic_atom": -230}, "structure": {"cell": {"a": 9.218, "b": 5.745, "c": 4.891}, "sites": [["Ti", "4g", 0, 0.2448, 0], ["Ti", "4k", 0.25, 0.2469, 0.3404], ["V", "2c", 0, 0, 0.5], ["Al", "2d", 0, 0.5, 0.5], ["Al", "2e", 0.25, 0, 0.8333], ["Al", "2f", 0.25, 0.5, 0.8352]], "relaxed_in": "r²SCAN", "starting_structure": "a calculated one from the Alexandria database"}, "ground_state": {"method": "r²SCAN", "program": "dft", "energy_above_hull_meV_per_atom": 10, "magnetic_order": "antiferromagnetic"}, "notes_on_the_results": {"notes": ["In the calculated order, spins are parallel out to 4.89 Å, and opposed in all of the V–V pairs at 5.74 Å and in none at 6.72 Å. The real crystal's pattern can be another.", "It isn't an altermagnet, since a translation takes one spin's atoms to the other's, which makes the two spins' bands the same at every k-point. Of the orders that were searched, the best altermagnet lies 230 meV per V higher. That compares the best order of each sort on the structure and k-points of the search's rougher runs, and so leaves out what each gains by relaxing."]}}